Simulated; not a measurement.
{"formula": "PtI2Cl2", "space_group": "Cmmm", "property": "spin–orbit splittings at the band edges", "method": {"name": "r²SCAN with spin–orbit coupling", "program": "dft", "known_error": "In our tests on 11 semiconductors with no atom heavier than tellurium, r²SCAN's split-off energies were typically 5% under the measured ones (in Carrier and Wei, arXiv:cond-mat/0403409), while its gaps are usually too narrow, and its spin splittings have had only one test against measurement (Sakano et al., arXiv:1205.3005)."}, "notes": ["The bands, and so the gap, were made self-consistent with spin–orbit coupling, with no atom moved.", "The crystal has an inversion, which with time reversal keeps every level twofold, so no band's spins are split.", "Coordinates of k are in the reciprocal axes of the conventional cell."], "caution": "The crystal's structure or ground state is in some doubt; see the notes after the results.", "values": {"r²SCAN_gap_without_the_coupling_eV": 0.48, "r²SCAN_gap_with_the_coupling_eV": 0.53, "valence_top_at": "zone-boundary point k = (0, 1, 0)", "conduction_bottom_at": "near k = (0, 0.47, 0.23)", "valence_spin_splitting_meV": 0, "valence_spin_splitting_coefficient_α_eV_Å": 0, "conduction_spin_splitting_meV": 0, "conduction_spin_splitting_coefficient_α_eV_Å": 0}, "structure": {"cell": {"a": 8.014, "b": 8.788, "c": 3.946}, "sites": [["Pt", "2a", 0, 0, 0], ["I", "4j", 0, 0.2055, 0.5], ["Cl", "4g", 0.2924, 0, 0]], "relaxed_in": "r²SCAN+rVV10", "starting_structure": "a guess, made by putting other elements into another crystal's structure, and relaxing or resizing it with learned potentials"}, "ground_state": {"method": "r²SCAN+rVV10", "program": "dft", "energy_above_hull_meV_per_atom": 0, "magnetic_order": "none"}, "notes_on_the_results": {"notes": ["Without the coupling, neither edge is a threefold level that lies clear of the other bands, so no split-off energy is given.", "The remaining notes are on the crystal's structure and ground state.", "In r²SCAN+rVV10, a gap as narrow as this crystal's is often half the real one, or less."]}, "run_times": {"this_property": ["r²SCAN single point, 2 runs (5 atoms): 6 s (64 k-points) and 7 s (300 k-points) on 4 vCPUs.", "r²SCAN single point with band energies, 3 runs (5 atoms, 168 k-points): from 8 s (bands at 27 k-points) to 12 s (bands at 168 k-points) on 4 vCPUs, summing to 28 s.", "r²SCAN+SOC single point with band energies (5 atoms, 120 k-points, with a search for the band edges over many further k-points): 10 s on 16 vCPUs (AMD EPYC).", "Together these used 5.4 vCPU-minutes."]}}